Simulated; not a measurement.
{"formula": "Cs2La4Cu4S9", "space_group": "C2/m", "property": "relaxed structure and formation energy", "method": {"name": "r²SCAN+rVV10", "program": "dft"}, "notes": ["A learned potential took the relaxation's first steps, and DFT finished it. No distortion of lower symmetry was looked for, except any that an order of spins or orbitals brings, so the crystal may be unstable against one.", "The hull is built from a list of measured and predicted phases of these elements, in the same method. Most of those were relaxed by a learned potential and then loosely by DFT, which in a few left the potential's cell as it was.", "In our tests the cohesive energies of 22 transition metals missed by 0.4 eV per atom on average, and a compound carries its elements' errors in proportion.", "A label such as La1 counts that element's sites, in the structure's order.", "The formation energy is relative to bcc Cs, double hcp La, fcc Cu and orthorhombic S₈.", "Our list of phases has no other structure of this formula, so none was compared.", "r²SCAN+rVV10 puts Cu's and Ag's filled d levels too high, so such a compound's gap is typically 0.6 to 1.1 eV too narrow, and can close."], "values": {"formation_energy_eV_per_atom": -1.668, "energy_above_hull_meV_per_atom": 32, "cohesive_energy_eV_per_atom": 4.97, "band_gap_eV": 0.73, "gap_is_direct": false, "least_direct_gap_eV": 0.83, "density_g_per_cm3": 4.78, "volume_Å3_per_atom": 24.95, "magnetic_order": "none", "dimensions_of_bonding": 3, "is_polar": false, "nearest_neighbours_Å": {"Cu–S": 2.28, "La–S": 2.83, "Cs–S": 3.4}, "neighbours": {"Cs": "8 S (7 at 3.40 to 3.60 and 1 at 4.17 Å), 3 Cu (1 at 3.87 and 2 at 3.93 Å) and 2 Cs at 4.10 Å [1 more S at 4.30 Å]", "La1": "6 S at 2.83 to 2.95 Å and 3 Cu (1 at 3.37 and 2 at 3.40 Å) [LaS₆ octahedron, angles 87 to 96°]", "La2": "6 S at 2.85 to 2.94 Å and 2 Cu at 3.26 Å [LaS₆ octahedron, angles 83 to 97°]", "Cu1": "3 S (2 at 2.28 and 1 at 2.31 Å) and 2 La at 3.26 Å [CuS₃, with angles of 111 and 128°]", "Cu2": "4 S (1 at 2.35 and 3 at 2.41 Å), 1 Cu at 2.66 Å and 3 La (1 at 3.37 and 2 at 3.40 Å) [CuS₄ tetrahedron, angles 106 to 116°]", "S1": "4 La at 2.94 Å and 2 Cs at 4.17 Å", "S2": "2 Cu at 2.41 Å (116° apart), 3 La (1 at 2.84 and 2 at 2.95 Å) and 1 Cs at 3.40 Å", "S3": "1 Cu at 2.31 Å, 3 La (2 at 2.85 and 1 at 2.87 Å) and 2 Cs at 3.53 Å", "S4": "2 Cu at 2.28 Å (128° apart), 2 La at 2.86 and 2.89 Å and 2 Cs at 3.53 Å", "S5": "2 Cu at 2.35 and 2.41 Å (68° apart), 2 La at 2.83 Å and 2 Cs at 3.60 Å"}, "lowest_mixture_of_other_formulas": [{"formula": "CsLa2CuS4", "space_group": "Cmcm", "share_of_atoms": 0.632, "formation_energy_eV_per_atom": -1.967, "structure_is_from": "OQMD"}, {"formula": "LaCuS2", "space_group": "Pnma", "share_of_atoms": 0.21, "formation_energy_eV_per_atom": -1.718, "structure_is_from": "our own calculations"}, {"formula": "CsCu2S2", "space_group": "I4/mmm", "share_of_atoms": 0.132, "formation_energy_eV_per_atom": -0.726, "structure_is_by_analogy": true}, {"formula": "Cu", "share_of_atoms": 0.026}], "energy_above_that_mixture_meV_per_atom": 32}, "structure": {"cell": {"a": 14.321, "b": 4.096, "c": 16.899, "beta": 107.01}, "sites": [["Cs", "4i", 0.0297, 0, 0.7617], ["La", "4i", 0.2279, 0, 0.6018], ["La", "4i", 0.3475, 0, 0.9478], ["Cu", "4i", 0.2277, 0, 0.2082], ["Cu", "4i", 0.4287, 0, 0.5359], ["S", "2a", 0, 0, 0], ["S", "4i", 0.1385, 0, 0.4282], ["S", "4i", 0.2961, 0, 0.1], ["S", "4i", 0.3345, 0, 0.7758], ["S", "4i", 0.4048, 0, 0.3887]], "relaxed_in": "r²SCAN+rVV10", "before_relaxation": {"source": "a calculated one from the Open Quantum Materials Database", "space_group": "C2/m", "cell": {"a": 14.409, "b": 4.12, "c": 16.989, "beta": 107.42}, "sites": [["Cs", "4i", 0.0286, 0, 0.7625], ["La", "4i", 0.227, 0, 0.6012], ["La", "4i", 0.3475, 0, 0.9477], ["Cu", "4i", 0.2289, 0, 0.2072], ["Cu", "4i", 0.4273, 0, 0.5358], ["S", "2a", 0, 0, 0], ["S", "4i", 0.1401, 0, 0.4275], ["S", "4i", 0.2954, 0, 0.0983], ["S", "4i", 0.3328, 0, 0.7758], ["S", "4i", 0.4044, 0, 0.3892]]}}, "notes_on_the_results": {"notes": ["Through its 6 S, La1 shares edges with 4 La and 3 Cu, and corners with 1 La (La–S–La 153°) and 6 Cu. Through its 6 S, La2 shares edges with 5 La and 2 Cu, and corners with 3 La (La–S–La 153 to 180°) and 1 Cu. Through its 3 S, Cu1 shares edges with 2 La, and corners with 3 La and 2 Cu (Cu–S–Cu 128°). Through its 4 S, Cu2 shares edges with 3 La and 1 Cu, and corners with 4 La and 2 Cu (Cu–S–Cu 116°). That count leaves out Cs.", "No moments survive from a start with parallel spins.", "The band gap is indirect, from Γ to the zone-boundary point k = (1, 0, −0.5). The least direct gap lies at the zone-boundary point k = (1, 0, −0.5). Here k is in the reciprocal axes of the conventional cell."], "on_the_method": {"known_error": "On compounds with a large volume per atom in our tests, it missed measured formation enthalpies by 0.06 eV per atom and volumes by 1.7% on average. Its competing phases and elements may have used any of our builds. Put on one zero, their energies agreed within 0.13 meV per atom in nine of ten, but about one magnetic run in fifty ended in another state."}}, "run_times": {"relaxation_and_ground_state": ["The learned potential PET-MAD, first guess at the structure, which DFT may not use (19 atoms): 15 s on 4 vCPUs (AMD EPYC).", "r²SCAN+rVV10 single point, 3 runs (19 atoms): from 9 s (24 k-points, spin-polarised) to 31 s (96 k-points) on 16 vCPUs (Intel Xeon), summing to 62 s.", "r²SCAN+rVV10 relaxation (19 atoms, 48 k-points, 6 steps): 31 s on 16 vCPUs (Intel Xeon).", "r²SCAN+rVV10 single point with band energies, 2 runs (19 atoms, 64 k-points): 19 s (bands at 22 k-points) and 83 s (bands at 112 k-points) on 16 vCPUs (Intel Xeon).", "Together these used 53 vCPU-minutes."]}}